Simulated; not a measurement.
{"property": "how strain changes a hop's barrier", "host": "zinc-blende ZnSe", "formula": "ZnSe", "defect": "an interstitial Ga", "symbol": "Ga_i", "method": "Plane-wave PAW DFT, in a supercell of 256 sites with one k-point away from Γ, Gaussian smearing of 0.01 eV and no symmetry, at 0 K and without vibrations, dispersion or spin–orbit coupling. The starts are the lowest form and the highest saddle of the lowest path for long-range travel that a search with elastic bands had found in r²SCAN, without strain and with an older build. r²SCAN relaxed the atoms to 0.005 eV/Å without strain, and to 0.01 at each strain of the series. The saddle, to twice those forces, came from a minimum-mode search that tested its curvature and order once but not its ends, and was mostly followed by relaxations across that mode and our own Newton steps along it. HSE06 and PBEsol each moved the atoms again, without strain. Each method has its own lattice and elastic constants, and its cutoff's middle is 450 eV in r²SCAN, 390 eV in HSE06 and 390 eV in PBEsol. Each relaxed cell was searched for lower electronic states. A strained one starts from the unstrained structure and magnetic order, so another form may come lower under strain. Dipoles come from the stress less the perfect supercell's, averaged over the defect's own symmetry. Charged formation energies have Kumagai and Oba's correction, with r²SCAN's static permittivity and its slope in the strain. Their dipoles take the band edge's own slope, in place of the program's estimated offset. A barrier is a plain difference of energies.", "known_error": "This kind missed its check against measurements. The main methods missed five measured migration volumes, all small, by 93% of their mean size on average. Only one was in a host with a gap, germanium, where r²SCAN has the right sign but over twice the size. No saddle's anisotropy was checked. A migration volume can depend on the supercell's size, mostly in oxides and Ge. In r²SCAN a larger supercell changed 13 of 77 migration volumes by over 10% and 0.5 Å³, with a median of 19% among those. Ten of them were among the 32 in oxides, and two among the five in Ge.", "definitions": "Strain and stress are positive in tension. The conventional cell's a lies along x and its b in the plane of x and y, and tensors are listed as xx, yy, zz, yz, xz and xy. The elastic dipole is minus the formation energy's slope in the strain, with the atoms' chemical potentials fixed. The relaxation volume is that energy's slope in the pressure, where 1 Å³ is 6.24 meV/GPa. It's the crystal's change of volume at a fixed number of sites. An atom's listed neighbours are only its nearest, and may leave out bonds that are over about a tenth longer. A charged defect's values depend on where its electrons go, and have the Fermi level tied to the valence band's top unless they name the conduction band. Where a strain splits either edge, dipoles and slopes take its mean. The barrier is the saddle's energy over the lowest form's, which needn't lie beside it, and leaves out the defect's formation. The migration dipole is the saddle's less the mean over the lowest form's orientations, and a positive migration volume means that pressure raises the barrier. Under biaxial strain the crystal is a film on the named plane with a free face, and under uniaxial stress a bar along the named direction with free sides, both by linear elasticity. Slopes are for the printed orientation under each equivalent plane or direction. The series takes at each sign the one that lowers the energy most, as if the defect could turn, and does so for the form and the saddle separately, so it gives the easiest copy of this hop, which needn't be enough for long-range travel. The barrier's slopes hold only while a strain splits the lowest form's orientations by less than kT.", "notes": ["This charge needn't be the stable one at a given Fermi level."], "host_crystal": {"space_group": "F-43m", "a_b_c_Å": {"r²SCAN": [5.667, 5.667, 5.667], "HSE06": [5.701, 5.701, 5.701], "PBEsol": [5.634, 5.634, 5.634]}, "volume_per_atom_Å3": {"r²SCAN": 22.74, "HSE06": 23.16, "PBEsol": 22.35}, "bulk_modulus_GPa": {"r²SCAN": 65, "HSE06": 62, "PBEsol": 65}, "elastic_constants_in_r²SCAN_GPa": {"C11": 90, "C12": 53, "C44": 41}, "band_gap_eV": {"r²SCAN": 1.88, "HSE06": 2.34, "PBEsol": 1.24}, "gap_under_pressure_meV_per_GPa": {"r²SCAN": 65.6, "HSE06": 72.1, "PBEsol": 60.9}}, "lowest_form": {"charge": 1, "net_spin_μB": 0, "structure_in_r²SCAN": {"point_group_within_0.04_Å": "-43m", "in_words": "One Ga lies between the sites, with 4 Zn at 2.63 Å and 6 Se at 2.91 to 2.92 Å.", "nearest_atoms_Å": ["Ga 0.00 0.00 0.00", "Zn -1.52 -1.52 1.52", "Zn 1.52 1.52 1.52", "Zn 1.52 -1.52 -1.52", "Zn -1.52 1.52 -1.52", "Se 0.00 0.00 2.91", "Se 2.91 0.00 0.00", "Se 0.00 2.91 0.00", "Se 0.00 0.00 -2.92", "Se 0.00 -2.92 0.00", "Se -2.92 0.00 0.00"]}, "Bader_charges_and_volumes_in_r²SCAN": "Ga +0.42 e and 16.3 Å³; the perfect host's Se -0.84 e and 30.9 Å³; the perfect host's Zn +0.84 e and 14.6 Å³", "elastic_dipole_eV": {"r²SCAN": [9.6, 9.6, 9.6, 0.0, 0.0, 0.0], "HSE06": [9.3, 9.3, 9.3, 0.0, 0.0, 0.0], "PBEsol": [9.3, 9.3, 9.3, 0.0, 0.0, 0.0]}, "relaxation_volume_Å3": {"r²SCAN": 23.6, "HSE06": 23.9, "PBEsol": 22.9}, "relaxation_volume_with_the_Fermi_level_at_the_conduction_band_Å3": {"r²SCAN": 34.1, "HSE06": 35.5, "PBEsol": 32.6}}, "saddle": {"charge": 1, "net_spin_μB": 0, "structure_in_r²SCAN": {"point_group_within_0.04_Å": "1", "in_words": "One Ga lies between the sites, with 1 Se at 2.35 Å and 1 Zn at 2.42 Å. One Se lies between the sites, with 1 Ga at 2.35 Å and 3 Zn at 2.46 to 2.54 Å. A site of Se, which in the perfect crystal has 4 neighbours at a mean 2.45 Å, is empty, with 3 Zn at 2.71 to 2.75 Å and 1 Zn at 3.10 Å from its middle. The host's other largest moves are Zn by 0.68 Å, Se by 0.50 Å, Zn by 0.40 Å and Zn by 0.39 Å.", "nearest_atoms_Å": ["Se 0.23 -0.80 -0.76", "Ga 0.11 0.92 0.84", "Zn -1.95 1.76 1.80", "Zn -1.85 -1.73 -1.69", "Zn 1.25 -1.83 1.31", "Zn 1.26 1.26 -1.83", "Se -0.37 3.06 3.11", "Zn -1.88 4.39 4.44"]}, "Bader_charges_and_volumes_in_r²SCAN": "Ga +0.53 e and 20.1 Å³; Se -0.86 e and 29.3 Å³", "elastic_dipole_eV": {"r²SCAN": [8.9, 12.9, 13.1, 6.9, -3.3, -3.4], "HSE06": [8.5, 12.5, 12.6, 6.4, -3.4, -3.5], "PBEsol": [8.9, 11.9, 12.4, 5.9, -3.0, -3.2]}, "relaxation_volume_Å3": {"r²SCAN": 28.6, "HSE06": 28.9, "PBEsol": 27.2}, "relaxation_volume_with_the_Fermi_level_at_the_conduction_band_Å3": {"r²SCAN": 39.1, "HSE06": 40.4, "PBEsol": 37.0}}, "hop": {"largest_moves_between_its_ends": "Ga by (0.0, -2.8, 2.8) Å", "barrier_eV": {"r²SCAN": 0.69, "HSE06": 0.67, "PBEsol": 0.81}, "migration_dipole_eV": {"r²SCAN": [-0.7, 3.3, 3.5, 6.9, -3.3, -3.4], "HSE06": [-0.8, 3.2, 3.4, 6.4, -3.4, -3.5], "PBEsol": [-0.4, 2.6, 3.1, 5.9, -3.0, -3.2]}, "migration_volume_Å3": {"r²SCAN": 5.0, "HSE06": 5.0, "PBEsol": 4.4}, "slopes_of_the_barrier": {"meV_per_%_of_biaxial_strain": {"(0 0 1)": {"r²SCAN": 15, "HSE06": 14, "PBEsol": 15}, "(0 1 0)": {"r²SCAN": 11, "HSE06": 11, "PBEsol": 4}, "(1 0 0)": {"r²SCAN": -77, "HSE06": -74, "PBEsol": -62}}, "meV_per_%_of_strain_under_uniaxial_stress": {"[1 1 0]": {"r²SCAN": 41, "HSE06": 42, "PBEsol": 39}, "[1 -1 0], [1 0 -1]": {"r²SCAN": -27, "HSE06": -28, "PBEsol": -26}, "[0 1 1]": {"r²SCAN": -107, "HSE06": -101, "PBEsol": -90}, "[0 1 -1]": {"r²SCAN": 29, "HSE06": 27, "PBEsol": 28}, "[1 0 1]": {"r²SCAN": 38, "HSE06": 39, "PBEsol": 31}}}, "classical_rates_with_an_assumed_prefactor_of_1e13_per_s": {"at_400_°C": {"log10_of_hops_per_s": {"r²SCAN": 7.8, "HSE06": 8.0, "PBEsol": 7.0}, "factor_at_1_GPa_of_pressure": {"r²SCAN": 0.58, "HSE06": 0.59, "PBEsol": 0.62}, "range_of_the_methods_in_decades": 1.0}}}, "agreement_of_the_methods": "Each of the defect's volumes and slopes has 3 methods. Of the 13 that aren't close to zero, they agree on every sign, and their range is a median 9% of the largest size.", "series_in_r²SCAN": {"hydrostatic_pressure": {"volume_change_%": [-1.5, 0.0, 1.5], "pressure_GPa": [1.01, 0.0, -0.94], "lowest_form": {"mean_distance_from_Ga_to_its_4_nearest_Zn_Å": [2.619, 2.632, 2.644]}, "saddle": {"mean_distance_from_Ga_to_its_1_nearest_Se_Å": [2.35, 2.351, 2.348]}, "barrier_eV": [0.719, 0.689, 0.658]}, "biaxial_strain_on_(0 0 1)_unless_another_is_named": {"strain_%": [-2.0, -1.0, 0.0, 1.0, 2.0], "stress_GPa": [-1.73, -0.84, 0.0, 0.78, 1.52], "volume_change_per_unit_strain": 0.83, "lowest_form": {"mean_distance_from_Ga_to_its_4_nearest_Zn_Å": [2.618, 2.624, 2.632, 2.638, 2.644]}, "saddle": {"plane": ["(0 0 1)", "(0 0 1)", null, "(1 0 0)", "(1 0 0)"], "mean_distance_from_Ga_to_its_1_nearest_Se_Å": [2.36, 2.358, 2.351, 2.358, 2.352]}, "barrier_eV": [0.639, 0.669, 0.689, 0.61, 0.531]}, "uniaxial_stress_along_[1 1 0]_unless_another_is_named": {"strain_%": [-1.0, 0.0, 1.0], "stress_GPa": [-0.83, 0.0, 0.8], "volume_change_per_unit_strain": 0.42, "lowest_form": {"mean_distance_from_Ga_to_its_4_nearest_Zn_Å": [2.628, 2.632, 2.635]}, "saddle": {"direction": ["[1 1 0]", null, "[0 1 1]"], "mean_distance_from_Ga_to_its_1_nearest_Se_Å": [2.351, 2.351, 2.358]}, "barrier_eV": [0.647, 0.689, 0.584]}}, "run_times": ["r²SCAN relaxation and search for lower states of the perfect supercell, in the DFT code (256 atoms): 343 s on 32 vCPUs (Intel Xeon).", "r²SCAN relaxation and search for lower states, in the DFT code (257 atoms): 659 s on 32 vCPUs (AMD EPYC 9755).", "r²SCAN relaxations and searches for lower states under strain of the perfect supercell, in the DFT code, 5 runs (256 atoms): 743 to 1,732 s each on 32 vCPUs (AMD EPYC 9755, Intel Xeon 6975P-C).", "r²SCAN relaxations and searches for lower states under strain, in the DFT code (257 atoms): 4,292 s on 32 vCPUs (Intel Xeon 6975P-C).", "r²SCAN saddle search and search for lower states, in the DFT code (257 atoms): 2,959 s on 32 vCPUs (AMD EPYC 9755).", "r²SCAN saddle searches and searches for lower states under strain, in the DFT code (257 atoms): 7,887 s on 32 vCPUs (AMD EPYC 9755).", "HSE06 relaxation and search for lower states of the perfect supercell, in the DFT code (256 atoms): 89 s on one H100.", "HSE06 relaxation and search for lower states, in the DFT code (257 atoms): 104 s on one H100.", "HSE06 saddle search and search for lower states, in the DFT code (257 atoms): 102 s on one H100.", "PBEsol relaxation and search for lower states of the perfect supercell, in the DFT code (256 atoms): 365 s on 32 vCPUs (AMD EPYC 9755).", "PBEsol relaxation and search for lower states, in the DFT code (257 atoms): 381 s on 32 vCPUs (AMD EPYC 9755).", "PBEsol saddle search and search for lower states, in the DFT code (257 atoms): 1,494 s on 32 vCPUs (AMD EPYC 9755)."]}